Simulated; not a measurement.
{"formula": "CdAl2SiO6", "space_group": "C2/c", "property": "effective masses", "method": {"name": "r²SCAN without spin–orbit coupling or phonons, as the bare bands' conductivity masses, averaged over each edge's carriers at 300 K", "program": "The DFT code and BoltzTraP2 26.3.1", "known_error": "We have no test on bands as narrow as its holes', whose masses depend strongly on the functional, and whose real carriers often hop as small polarons, while in our tests the electrons' masses of 12 semiconductors were 8% off HSE06's."}, "notes": ["A carrier's mass is the harmonic mean over directions.", "The distance to the next band is the least at one k-point, among the states within 0.1 eV of the edge.", "Coordinates of k are in the reciprocal axes of the conventional cell.", "The remaining notes are on the crystal's structure and ground state.", "The gap in r²SCAN is typically 20 to 30% too narrow, by our tests."], "values": {"electron_mass_mₑ": 0.46, "electron_masses_by_direction_mₑ": {"normal to the ab plane": 0.42, "along b": 0.46, "along a": 0.52}, "electron_density_of_states_mass_mₑ": 0.46, "effective_density_of_conduction_states_at_300_K_per_cm3": 7.8e+18, "conduction_bottom_at": "Γ", "distance_to_the_next_conduction_band_eV": 2.13, "hole_mass_mₑ": 14, "hole_masses_by_direction_mₑ": {"at 16° from [10−1]": 7.7, "at 10° from [101]": 15, "along b": 45}, "hole_density_of_states_mass_mₑ": 16, "effective_density_of_valence_states_at_300_K_per_cm3": 1.6e+21, "valence_top_at": "zone-boundary point k = (0, 1, 0)", "distance_to_the_next_valence_band_eV": 0.0}, "structure": {"cell": {"a": 8.641, "b": 10.502, "c": 5.648, "beta": 115.31}, "sites": [["Cd", "4e", 0, 0.1077, 0.25], ["Al", "8f", 0.1297, 0.4214, 0.1631], ["Si", "4e", 0, 0.8116, 0.25], ["O", "8f", 0.0923, 0.2629, 0.026], ["O", "8f", 0.1215, 0.4435, 0.47], ["O", "8f", 0.1308, 0.0903, 0.6963]], "relaxed_in": "r²SCAN", "starting_structure": "a calculated one from the Alexandria database"}, "ground_state": {"method": "r²SCAN", "program": "dft", "energy_above_hull_meV_per_atom": 70, "magnetic_order": "none"}, "run_times": {"this_property": ["r²SCAN single point with band energies, 5 runs (20 atoms, 36 k-points): from 10 s (bands at 72 k-points) to 22 s (bands at 320 k-points) on 16 vCPUs (Intel Xeon), summing to 93 s.", "r²SCAN single point with band energies (20 atoms, 36 k-points, bands at 1 k-point): 11 s on 4 vCPUs (Intel Xeon).", "BoltzTraP2, band interpolation and Boltzmann transport (20 atoms, 4 bands, 585 irreducible k-points): 9 s on 4 vCPUs (AMD EPYC).", "Together these used 26 vCPU-minutes."]}}